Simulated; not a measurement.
{"formula": "Ba4Zn3Si5", "space_group": "P-6m2", "property": "plasma frequency and Fermi velocity", "method": {"name": "r²SCAN", "program": "The DFT code and BoltzTraP2 26.3.1", "known_error": "In our tests on 28 metals, its plasma frequencies missed the measured ones by 13% in the median and were mostly too high, most of all in the magnets Fe and FeSn, at 1.7 and 2.6 times the measured."}, "notes": ["BoltzTraP2 interpolated the bands from 364 irreducible k-points. The sums over the Fermi surface are at 300 K, without spin–orbit coupling. The plasma frequency is Drude's, unscreened. All electrons are taken to have one mean free path λ, which isn't calculated. Correlations that make electrons heavier are left out."], "structure": {"cell": {"a": 4.298, "c": 19.923}, "sites": [["Ba", "2g", 0, 0, 0.1247], ["Ba", "2g", 0, 0, 0.3745], ["Zn", "1c", "1/3", "2/3", 0], ["Zn", "2i", "2/3", "1/3", 0.2504], ["Si", "1d", "1/3", "2/3", 0.5], ["Si", "1e", "2/3", "1/3", 0], ["Si", "1f", "2/3", "1/3", 0.5], ["Si", "2h", "1/3", "2/3", 0.2487]], "relaxed_in": "r²SCAN", "starting_structure": "a calculated one, made by putting other elements into a structure from the Materials Project or the Crystallography Open Database and relaxing it with the learned potential PET-OMat"}, "values": {"plasma_frequency_eV": 3.09, "rms_fermi_velocity_1e5_m_per_s": 5.1, "resistivity_times_mean_free_path_1e-16_ohm_m2": 28.7, "lowest_plasma_frequency_eV": 0.41, "highest_plasma_frequency_eV": 3.78, "resistivity_times_mean_free_path_along_best_axis_1e-16_ohm_m2": 19.3, "resistivity_times_mean_free_path_along_worst_axis_1e-16_ohm_m2": null}, "ground_state": {"method": "r²SCAN", "program": "dft", "energy_above_hull_meV_per_atom": 43, "magnetic_order": "none"}, "notes_on_the_results": {"notes": ["The plasma frequency is 3.78 eV in the ab plane and 0.41 along c, with a root mean square of 3.09. On their own k-mesh, these sums have 0.37 states per eV and atom at the Fermi level.", "The resistivity times λ is 19.3 × 10⁻¹⁶ Ω m² in the ab plane and 1000 along c, with a harmonic mean of 28.7. A product of over 999 isn't given as a value, since it is only rough, and the k-mesh's noise can make it far too low."]}, "run_times": {"this_property": ["r²SCAN single point with band energies (12 atoms, 162 k-points, bands at 32 k-points): 22 s on 4 vCPUs (AMD EPYC).", "r²SCAN single point with band energies, 6 runs (12 atoms, 162 k-points): from 10 s (bands at 81 k-points) to 31 s (bands at 320 k-points) on 16 vCPUs (AMD EPYC), summing to 2.2 min.", "BoltzTraP2, band interpolation and Boltzmann transport, 4 runs (12 atoms, 9 bands): from 3 s (81 irreducible k-points) to 6 s (364 irreducible k-points) on 4 vCPUs (AMD EPYC), summing to 18 s.", "Together these used 37 vCPU-minutes."]}}